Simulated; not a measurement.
{"subject": "Diffusion of Si along the Σ19 (331)[1-10] symmetric tilt boundary of Cu (fcc)", "series": ["Solutes and the host's own atoms diffusing along the Σ19 (331)[1-10] symmetric tilt boundary of Cu (fcc), in which the moving element changes", "Diffusion of Si along grain boundaries of Cu (fcc), in which the boundary changes", "Diffusion of Si along the Σ19 (331)[1-10] symmetric tilt boundary of metals, in which the host changes"], "method": "Plane-wave PAW r²SCAN, at a cutoff of 450 eV, with no spin–orbit coupling, zero-point energy, tunnelling or entropy. The periodic cell has 224 sites and one defect, 10.1 Å from its images. Its size is fixed, as are the atoms at its second boundary, 11.7 Å away. The perfect crystal's cell has 108 sites, and meshes that are about as dense. A learned potential proposed the defect's forms and the hops between them, some of several atoms at once, within about 4.5 Å of the boundary. An optimiser of ours then relaxed on r²SCAN's forces the forms that might be lowest, and the forms and saddles of the lowest routes, aiming at 0.03 eV/Å, on 4 k-points and with a Gaussian smearing of 0.25 eV. Those runs had no spin. It passed by those of the host's hops that the potential, corrected by the case's DFT results, put about 0.3 eV or more under their route's top. Hops in which atoms pass from site to site in a ring round the cell were left out. Each relaxed hop was traced from end to end, in steps that move no atom by more than about 1 Å, so a short one may have no points but its ends and its top. No frequencies were calculated. Each energy is a single point on 24 k-points, with a search for lower electronic states, extrapolated from a smearing of 0.15 eV. There the program solves a few k-points and interpolates to the rest, and the search's trials take a coarser mesh. The other methods are such single points on r²SCAN's deciding structures, on 24 k-points, scaled to their own volume of Cu: PBEsol (360 eV, lengths × 0.9964) and RPBE (360 eV, lengths × 1.0269). Lengths, charges and moments are r²SCAN's. A route is a chain of hops that carries Si on without end, at least partly along the named direction, and its migration barrier is its highest point over that defect's lowest form. A guest and its vacancy or extra atom travel together, within about half the cell's width, so routes on which they part are left out. Each activation energy counts from the lowest state in its own cell, so where the boundary binds the mover it can have a higher one than the crystal and still carry more. An activation energy adds the cost of forming that defect from the lowest state of Si in the same cell, with the host's atoms taken from or given to the perfect crystal.", "known_errors": "In random cases without a gap, a second search, twice as hard and on another potential, changed the easiest direction's value by 0.03 eV on average (2% of the mean value), and by over 0.1 eV in 4 of 32, and the other direction's by 0.02 eV on average (1% of the mean value), and by over 0.1 eV in 3 of 32. In tests, mostly of metals' grain boundaries, a new search in a cell of about twice the area changed the easiest direction's value by 0.15 eV on average (8% of the mean value), and by over 0.1 eV in 7 of 12, and the other direction's by 0.13 eV on average (6% of the mean value), and by over 0.1 eV in 3 of 11. One ordered boundary or interface at 0 K isn't a real one, which is more disordered and has many routes.", "lab_check": "This sort missed its lab check, of activation energies in metals. Differences between guests in one metal were off by 0.41 eV, or 148% of their measured size. Differences between metals' self-diffusion were off by 0.50 eV, or 54% of their measured size. Most guests' measurements are of the triple product, which includes segregation, and were compared with the route's top over the guest in the perfect crystal. The median of three of our higher-energy boundaries stood for a polycrystal. Each was taken in its easiest direction, though a real polycrystal needs the harder ones too.", "clean_boundary": {"method": "r²SCAN", "crystal": "fcc", "sigma": 19, "disorientation_deg": 26.53, "energy_J_m2": 0.893, "excess_volume_A": 0.22, "work_of_separation_J_m2": 2.73, "roomiest_hole_radius_A": 2.01, "roomiest_hole_radius_in_the_bulk_A": 1.79, "repeat_in_coincidence_cells": 2, "found_by": "A search of 4,883 trials on interatomic potentials, ranked by the learned PET-MAD, varied the grains' slide, the boundary's number of atoms and its repeat, at the crystal's composition. r²SCAN relaxed the lowest candidates, and this is the lowest of those that ended soundly, or the simplest that ties with it. Another form lies within 3% of its energy."}, "in_the_perfect_crystal": [{"defect": "Si on a site", "searched": {"PET-MAD": {"starts": 5, "forms": 1}, "r²SCAN": {"forms": 1}}, "forms": [{"form": "A", "Si": {"neighbours_A": {"Cu": [2.52, 2.52, 2.52, 2.52, 2.52, 2.52, 2.52, 2.52, 2.52, 2.52, 2.52, 2.52]}, "next_atom_beyond_those_A": 3.6, "Voronoi_volume_A3": 11.3, "from_the_nearest_Cu_site_A": 0.0, "Bader_charge_e": 0.1}, "over_the_lowest_form_eV": {"r²SCAN": 0.0}}], "lowest_form_over_the_lowest_state_of_Si_here_eV": {"r²SCAN": 0.0, "PBEsol": 0.0, "RPBE": 0.0}}, {"defect": "Si in place of Cu, with one Cu vacancy", "searched": {"PET-MAD": {"starts": 20, "forms": 6, "paths": 10}, "r²SCAN": {"forms": 3, "paths": 2}}, "forms": [{"form": "A", "Si": {"neighbours_A": {"Cu": [2.48, 2.48, 2.48, 2.48, 2.51, 2.52, 2.52, 2.52, 2.52, 2.52, 2.53]}, "next_atom_beyond_those_A": 3.58, "Voronoi_volume_A3": 11.9, "from_the_nearest_Cu_site_A": 0.01, "Bader_charge_e": 0.11}, "emptiest_Cu_site_before_it_was_emptied": {"neighbours_A": {"Cu": [2.53, 2.53, 2.53, 2.53, 2.53, 2.53, 2.53, 2.53, 2.53, 2.53, 2.53, 2.53]}, "next_atom_beyond_those_A": 3.58, "Voronoi_volume_A3": 11.4}, "nearest_atom_to_that_site_now_A": 2.47, "Si_to_that_A": 2.52, "over_the_lowest_form_eV": {"r²SCAN": 0.0}}, {"form": "B", "Si": {"neighbours_A": {"Cu": [2.5, 2.5, 2.5, 2.5, 2.51, 2.51, 2.52, 2.52, 2.53, 2.53, 2.53, 2.53]}, "next_atom_beyond_those_A": 3.6, "Voronoi_volume_A3": 11.3, "from_the_nearest_Cu_site_A": 0.03, "Bader_charge_e": 0.09}, "emptiest_Cu_site_before_it_was_emptied": {"neighbours_A": {"Cu": [2.53, 2.53, 2.53, 2.53, 2.53, 2.53, 2.53, 2.53, 2.53, 2.53, 2.53, 2.53]}, "next_atom_beyond_those_A": 3.58, "Voronoi_volume_A3": 11.4}, "nearest_atom_to_that_site_now_A": 2.49, "Si_to_that_A": 3.54, "over_the_lowest_form_eV": {"r²SCAN": 0.04}}], "lowest_form_over_the_lowest_state_of_Si_here_eV": {"r²SCAN": 1.04, "PBEsol": 1.14, "RPBE": 0.91}, "main_hops": [{"hop": 1, "between_forms": ["A", "A"], "atoms_that_move_A": [["Cu", 2.42]], "Cu_at_the_top": {"neighbours_A": {"Si": [2.29], "Cu": [2.33, 2.35, 2.36, 2.67, 2.67, 2.76, 2.76]}, "next_atom_beyond_those_A": 3.26, "Voronoi_volume_A3": 14.3, "Bader_charge_e": 0.02}, "top_over_its_two_ends_eV": {"r²SCAN": [0.69, 0.69]}, "top_over_the_lowest_form_eV": {"r²SCAN": 0.69}}, {"hop": 2, "between_forms": ["A", "A"], "atoms_that_move_A": [["Si", 2.52]], "Si_at_the_top": {"neighbours_A": {"Cu": [2.28, 2.29, 2.29, 2.29, 2.72, 2.72, 2.72, 2.73]}, "next_atom_beyond_those_A": 3.33, "Voronoi_volume_A3": 14.1, "Bader_charge_e": 0.31}, "top_over_its_two_ends_eV": {"r²SCAN": [0.77, 0.77]}, "top_over_the_lowest_form_eV": {"r²SCAN": 0.77}}], "lowest_route_in_any_direction": {"hops_in_a_repeat": 4, "repeat_A": 2.53, "highest_hop": 2, "migration_barrier_eV": {"r²SCAN": 0.77, "PBEsol": 0.73, "RPBE": 0.65}}}, {"defect": "Si as an interstitial, or on a site beside an interstitial Cu atom", "not_calculated": "The learned potential put this defect's forms, and any routes that it found, over 1 eV above another's."}], "at_the_boundary": [{"defect": "Si on a site", "searched": {"PET-MAD": {"starts": 27, "forms": 11}, "r²SCAN": {"forms": 6}}, "forms": [{"form": "A", "Si": {"height_A": 0.96, "neighbours_A": {"Cu": [2.39, 2.4, 2.4, 2.41, 2.42, 2.44, 2.51, 2.52, 2.53, 2.53]}, "next_atom_beyond_those_A": 3.24, "Voronoi_volume_A3": 11.6, "from_the_nearest_Cu_site_A": 0.06, "Bader_charge_e": 0.16}, "over_the_lowest_form_eV": {"r²SCAN": 0.0}}, {"form": "B", "Si": {"height_A": 1.11, "neighbours_A": {"Cu": [2.39, 2.4, 2.43, 2.43, 2.44, 2.45, 2.45, 2.5, 2.5, 2.53, 2.54]}, "next_atom_beyond_those_A": 3.31, "Voronoi_volume_A3": 11.0, "from_the_nearest_Cu_site_A": 0.02, "Bader_charge_e": 0.15}, "over_the_lowest_form_eV": {"r²SCAN": 0.0}}, {"form": "C", "Si": {"height_A": 1.81, "neighbours_A": {"Cu": [2.41, 2.41, 2.44, 2.44, 2.5, 2.5, 2.5, 2.53, 2.53, 2.53, 2.53]}, "next_atom_beyond_those_A": 3.32, "Voronoi_volume_A3": 11.4, "from_the_nearest_Cu_site_A": 0.05, "Bader_charge_e": 0.13}, "over_the_lowest_form_eV": {"r²SCAN": 0.06}}], "lowest_form_over_the_lowest_state_of_Si_here_eV": {"r²SCAN": 0.0, "PBEsol": 0.0, "RPBE": 0.0}}, {"defect": "Si in place of Cu, with one Cu vacancy", "searched": {"PET-MAD": {"starts": 263, "forms": 238, "paths": 262}, "r²SCAN": {"forms": 14, "paths": 10, "further_tops_looked_at": 13}}, "forms": [{"form": "A", "Si": {"height_A": 1.02, "neighbours_A": {"Cu": [2.35, 2.36, 2.36, 2.38, 2.38, 2.4, 2.44, 2.45, 2.46]}, "next_atom_beyond_those_A": 3.35, "Voronoi_volume_A3": 11.4, "from_the_nearest_Cu_site_A": 0.19, "Bader_charge_e": 0.18}, "emptiest_Cu_site_before_it_was_emptied": {"height_A": 0.92, "neighbours_A": {"Cu": [2.42, 2.42, 2.44, 2.44, 2.44, 2.48, 2.53, 2.53, 2.56, 2.56]}, "next_atom_beyond_those_A": 3.12, "Voronoi_volume_A3": 11.9}, "nearest_atom_to_that_site_now_A": 2.2, "Si_to_that_A": 2.63, "over_the_lowest_form_eV": {"r²SCAN": 0.0}}, {"form": "B", "Si": {"height_A": 1.12, "neighbours_A": {"Cu": [2.35, 2.37, 2.38, 2.4, 2.4, 2.43, 2.43, 2.44, 2.47, 2.48]}, "next_atom_beyond_those_A": 3.28, "Voronoi_volume_A3": 10.9, "from_the_nearest_Cu_site_A": 0.06, "Bader_charge_e": 0.18}, "emptiest_Cu_site_before_it_was_emptied": {"height_A": 1.1, "neighbours_A": {"Cu": [2.42, 2.42, 2.44, 2.44, 2.47, 2.47, 2.48, 2.51, 2.51, 2.53, 2.53]}, "next_atom_beyond_those_A": 3.27, "Voronoi_volume_A3": 11.2}, "nearest_atom_to_that_site_now_A": 2.25, "Si_to_that_A": 2.58, "over_the_lowest_form_eV": {"r²SCAN": 0.0}}, {"form": "C", "Si": {"height_A": 0.96, "neighbours_A": {"Cu": [2.36, 2.37, 2.4, 2.46, 2.46, 2.47, 2.48, 2.52, 2.52]}, "next_atom_beyond_those_A": 3.23, "Voronoi_volume_A3": 12.4, "from_the_nearest_Cu_site_A": 0.15, "Bader_charge_e": 0.17}, "emptiest_Cu_site_before_it_was_emptied": {"height_A": 0.04, "neighbours_A": {"Cu": [2.39, 2.48, 2.51, 2.51, 2.51, 2.51, 2.53, 2.53, 2.73, 2.73, 2.73]}, "next_atom_beyond_those_A": 3.34, "Voronoi_volume_A3": 12.4}, "nearest_atom_to_that_site_now_A": 1.44, "Si_to_that_A": 2.36, "host_atoms_well_off_their_sites": 1, "over_the_lowest_form_eV": {"r²SCAN": 0.08}}, {"form": "D", "Si": {"height_A": 1.76, "neighbours_A": {"Cu": [2.35, 2.43, 2.45, 2.46, 2.48, 2.49, 2.5, 2.53, 2.54, 2.56]}, "next_atom_beyond_those_A": 3.35, "Voronoi_volume_A3": 12.5, "from_the_nearest_Cu_site_A": 0.03, "Bader_charge_e": 0.13}, "emptiest_Cu_site_before_it_was_emptied": {"height_A": 0.92, "neighbours_A": {"Cu": [2.42, 2.42, 2.44, 2.44, 2.44, 2.48, 2.53, 2.53, 2.56, 2.56]}, "next_atom_beyond_those_A": 3.12, "Voronoi_volume_A3": 11.9}, "nearest_atom_to_that_site_now_A": 2.29, "Si_to_that_A": 2.41, "over_the_lowest_form_eV": {"r²SCAN": 0.18}}, {"form": "E", "Si": {"height_A": 1.85, "neighbours_A": {"Cu": [2.4, 2.41, 2.43, 2.43, 2.44, 2.47, 2.49, 2.5, 2.51, 2.54]}, "next_atom_beyond_those_A": 3.33, "Voronoi_volume_A3": 12.1, "from_the_nearest_Cu_site_A": 0.09, "Bader_charge_e": 0.14}, "emptiest_Cu_site_before_it_was_emptied": {"height_A": 0.04, "neighbours_A": {"Cu": [2.39, 2.48, 2.51, 2.51, 2.51, 2.51, 2.53, 2.53, 2.73, 2.73, 2.73]}, "next_atom_beyond_those_A": 3.34, "Voronoi_volume_A3": 12.4}, "nearest_atom_to_that_site_now_A": 2.15, "Si_to_that_A": 2.56, "over_the_lowest_form_eV": {"r²SCAN": 0.22}}, {"form": "F", "Si": {"height_A": 0.95, "neighbours_A": {"Cu": [2.36, 2.37, 2.37, 2.41, 2.43, 2.45, 2.51, 2.53, 2.54]}, "next_atom_beyond_those_A": 3.2, "Voronoi_volume_A3": 12.4, "from_the_nearest_Cu_site_A": 0.03, "Bader_charge_e": 0.17}, "emptiest_Cu_site_before_it_was_emptied": {"height_A": 1.76, "neighbours_A": {"Cu": [2.44, 2.44, 2.46, 2.46, 2.51, 2.51, 2.53, 2.53, 2.56, 2.56, 2.56]}, "next_atom_beyond_those_A": 3.27, "Voronoi_volume_A3": 11.7}, "nearest_atom_to_that_site_now_A": 2.2, "Si_to_that_A": 2.44, "over_the_lowest_form_eV": {"r²SCAN": 0.27}}, {"form": "G", "Si": {"height_A": 0.08, "neighbours_A": {"Cu": [2.34, 2.43, 2.44, 2.45, 2.45, 2.45, 2.52, 2.64, 2.72, 2.76]}, "next_atom_beyond_those_A": 3.34, "Voronoi_volume_A3": 12.6, "from_the_nearest_Cu_site_A": 0.1, "Bader_charge_e": 0.14}, "emptiest_Cu_site_before_it_was_emptied": {"height_A": 1.76, "neighbours_A": {"Cu": [2.44, 2.44, 2.46, 2.46, 2.51, 2.51, 2.53, 2.53, 2.56, 2.56, 2.56]}, "next_atom_beyond_those_A": 3.27, "Voronoi_volume_A3": 11.7}, "nearest_atom_to_that_site_now_A": 2.35, "Si_to_that_A": 2.55, "over_the_lowest_form_eV": {"r²SCAN": 0.43}}], "lowest_form_over_the_lowest_state_of_Si_here_eV": {"r²SCAN": 0.68, "PBEsol": 0.75, "RPBE": 0.56}, "main_hops": [{"hop": 1, "between_forms": ["D", "F"], "atoms_that_move_A": [["Si", 2.41]], "Si_at_the_top": {"height_A": 0.92, "neighbours_A": {"Cu": [2.27, 2.36, 2.37, 2.45, 2.57, 2.62, 2.83, 2.89]}, "next_atom_beyond_those_A": 2.96, "Voronoi_volume_A3": 14.0, "Bader_charge_e": 0.21}, "top_over_its_two_ends_eV": {"r²SCAN": [0.34, 0.24]}, "top_over_the_lowest_form_eV": {"r²SCAN": 0.52}}, {"hop": 2, "between_forms": ["G", "E"], "atoms_that_move_A": [["Si", 2.6]], "Si_at_the_top": {"height_A": 0.54, "neighbours_A": {"Cu": [2.34, 2.38, 2.39, 2.52, 2.56, 2.6, 2.79, 2.8]}, "next_atom_beyond_those_A": 3.04, "Voronoi_volume_A3": 14.0, "Bader_charge_e": 0.18}, "top_over_its_two_ends_eV": {"r²SCAN": [0.32, 0.54]}, "top_over_the_lowest_form_eV": {"r²SCAN": 0.76}}], "lowest_route_along_[1-10]": {"hops_in_a_repeat": 9, "repeat_A": {"[1-10]": 2.53, "[11-6]": 0.0}, "highest_hop": 1, "migration_barrier_eV": {"r²SCAN": 0.52, "PBEsol": 0.47, "RPBE": 0.49}}, "lowest_route_along_[11-6]": {"hops_in_a_repeat": 22, "repeat_A": {"[1-10]": 0.0, "[11-6]": 11.02}, "highest_hop": 2, "migration_barrier_eV": {"r²SCAN": 0.76, "PBEsol": 0.67, "RPBE": 0.69}}}, {"defect": "Si as an interstitial, or on a site beside an interstitial Cu atom", "searched": {"PET-MAD": {"starts": 175, "forms": 34, "paths": 394}, "r²SCAN": {"forms": 5, "paths": 6, "further_tops_looked_at": 10}}, "forms": [{"form": "A", "Si": {"height_A": 0.1, "neighbours_A": {"Cu": [2.2, 2.25, 2.26, 2.27, 2.3, 2.3, 2.35, 2.35]}, "next_atom_beyond_those_A": 3.15, "Voronoi_volume_A3": 10.3, "from_the_nearest_Cu_site_A": 1.92, "Bader_charge_e": 0.4}, "over_the_lowest_form_eV": {"r²SCAN": 0.0}}, {"form": "B", "Si": {"height_A": 0.07, "neighbours_A": {"Cu": [2.36, 2.42, 2.43, 2.46, 2.46, 2.46, 2.49, 2.53, 2.67, 2.72, 2.83]}, "next_atom_beyond_those_A": 3.51, "Voronoi_volume_A3": 11.8, "from_the_nearest_Cu_site_A": 0.13, "Bader_charge_e": 0.14}, "Cu_atom_farthest_off_a_site": {"height_A": 0.08, "neighbours_A": {"Cu": [2.22, 2.28, 2.3, 2.32, 2.32, 2.35, 2.36, 2.41]}, "next_atom_beyond_those_A": 2.97, "Voronoi_volume_A3": 10.7, "from_the_nearest_Cu_site_A": 1.9}, "Si_to_that_A": 4.18, "host_atoms_well_off_their_sites": 1, "over_the_lowest_form_eV": {"r²SCAN": 0.47}}], "lowest_form_over_the_lowest_state_of_Si_here_eV": {"r²SCAN": 0.44, "PBEsol": 0.46, "RPBE": 0.32}, "main_hops": [{"hop": 1, "between_forms": ["A", "A"], "atoms_that_move_A": [["Si", 2.53]], "Si_at_the_top": {"height_A": 0.02, "neighbours_A": {"Cu": [2.17, 2.17, 2.2, 2.31, 2.32, 2.37, 2.37]}, "next_atom_beyond_those_A": 3.03, "Voronoi_volume_A3": 10.9, "Bader_charge_e": 0.47}, "top_over_its_two_ends_eV": {"r²SCAN": [0.51, 0.51]}, "top_over_the_lowest_form_eV": {"r²SCAN": 0.51}}, {"hop": 2, "between_forms": ["A", "one that isn't listed"], "atoms_that_move_A": [["Cu", 2.49], ["Si", 2.3], ["Cu", 2.14]], "Si_at_the_top": {"height_A": 0.24, "neighbours_A": {"Cu": [2.24, 2.26, 2.29, 2.32, 2.37, 2.41, 2.45, 2.46]}, "next_atom_beyond_those_A": 3.09, "Voronoi_volume_A3": 11.4, "Bader_charge_e": 0.39}, "top_over_the_lowest_form_eV": {"r²SCAN": 0.92}}, {"hop": 3, "between_forms": ["A", "B"], "atoms_that_move_A": [["Cu", 2.32], ["Si", 2.25], ["Cu", 2.13]], "Si_at_the_top": {"height_A": 0.02, "neighbours_A": {"Cu": [2.22, 2.23, 2.3, 2.32, 2.51, 2.61, 2.71]}, "next_atom_beyond_those_A": 2.93, "Voronoi_volume_A3": 12.5, "Bader_charge_e": 0.37}, "top_over_its_two_ends_eV": {"r²SCAN": [1.01, 0.54]}, "top_over_the_lowest_form_eV": {"r²SCAN": 1.01}}], "lowest_route_along_[1-10]": {"hops_in_a_repeat": 1, "repeat_A": {"[1-10]": 2.53, "[11-6]": 0.0}, "highest_hop": 1, "migration_barrier_eV": {"r²SCAN": 0.51, "PBEsol": 0.49, "RPBE": 0.45}}, "lowest_route_along_[11-6]": {"hops_in_a_repeat": 10, "repeat_A": {"[1-10]": 0.0, "[11-6]": 11.02}, "highest_hop": 3, "migration_barrier_eV": {"r²SCAN": 1.01, "PBEsol": 1.0, "RPBE": 0.93}}}], "result": {"in the perfect crystal": {"carried_in_r²SCAN_by": "Si in place of Cu, with one Cu vacancy", "activation_energy_eV": {"r²SCAN": 1.82, "PBEsol": 1.87, "RPBE": 1.56}}, "along [1-10]": {"carried_in_r²SCAN_by": "Si as an interstitial, or on a site beside an interstitial Cu atom", "activation_energy_eV": {"r²SCAN": 0.96, "PBEsol": 0.96, "RPBE": 0.76}}, "along [11-6]": {"carried_in_r²SCAN_by": "Si in place of Cu, with one Cu vacancy", "activation_energy_eV": {"r²SCAN": 1.44, "PBEsol": 1.42, "RPBE": 1.24}}, "segregation_energy_eV_negative_if_bound": {"r²SCAN": -0.21, "PBEsol": -0.21, "RPBE": -0.19}, "easiest_top_over_the_lowest_state_in_the_perfect_crystal_eV": {"r²SCAN": 0.74, "PBEsol": 0.75, "RPBE": 0.57}, "easiest_direction_less_the_perfect_crystal_eV": {"r²SCAN": -0.86, "PBEsol": -0.91, "RPBE": -0.8}, "agreement": "The methods agree on the sign. In r²SCAN, PBEsol and RPBE the activation energy is lower along the boundary. They span 0.11 eV, or 12% of the largest.", "with_the_segregation_energy_counted": {"about": "That difference plus the segregation energy is the change in the activation energy of the flux of Si, while it's dilute and in equilibrium with the perfect crystal. A strongly bound one soon fills its sites, and then gains less.", "easiest_direction_less_the_perfect_crystal_eV": {"r²SCAN": -1.07, "PBEsol": -1.12, "RPBE": -0.99}, "agreement": "The methods agree on the sign. In r²SCAN, PBEsol and RPBE that flux has a lower activation energy along the boundary. They span 0.13 eV, or 12% of the largest."}, "log10_rates": {"about": "The common logarithm of (kT/h) exp(−E/kT), per second, with that activation energy as E. The prefactor is assumed, and entropies and correlation are left out, so it may be off by a few powers of ten.", "at_100_C": {"easiest direction": {"r²SCAN": -0.1, "PBEsol": -0.1, "RPBE": 2.6, "spread": 2.7}, "perfect crystal": {"r²SCAN": -11.7, "PBEsol": -12.4, "RPBE": -8.2, "spread": 4.2}}, "at_400_C": {"easiest direction": {"r²SCAN": 6.0, "PBEsol": 6.0, "RPBE": 7.5, "spread": 1.5}, "perfect crystal": {"r²SCAN": -0.5, "PBEsol": -0.9, "RPBE": 1.5, "spread": 2.4}}}}, "structures": {"of": "Si as an interstitial, or on a site beside an interstitial Cu atom, at the boundary, relaxed in r²SCAN", "cell_A": [[10.1135, 0.0, 0.0], [5.0567, 11.0209, 0.0], [0.0, 0.0, 23.4153]], "boundary_at_z_A": 11.71, "symbols": "Cu Cu Cu Cu Cu Cu Cu Cu Cu Cu Cu Cu Cu Cu Cu Cu Cu Cu Cu Cu Cu Cu Cu Cu Cu Cu Cu Cu Cu Cu Cu Cu Cu Cu Cu Cu Cu Cu Cu Cu Cu Cu Cu Cu Cu Cu Cu Cu Cu Cu Cu Cu Cu Cu Cu Cu Cu Cu Cu Cu Cu Cu Cu Cu Cu Cu Cu Cu Cu Cu Cu Cu Cu Cu Cu Cu Cu Cu Cu Cu Cu Cu Cu Cu Cu Cu Cu Cu Cu Cu Cu Cu Cu Cu Cu Cu Cu Cu Cu Cu Cu Cu Cu Cu Cu Cu Cu Cu Cu Cu Cu Cu Cu Cu Cu Cu Cu Cu Cu Cu Cu Cu Cu Cu Cu Cu Cu Cu Cu Cu Cu Cu Cu Cu Cu Cu Cu Cu Cu Cu Cu Cu Cu Cu Cu Cu Cu Cu Cu Cu Cu Cu Cu Cu Cu Cu Cu Cu Cu Cu Cu Cu Cu Cu Cu Cu Cu Cu Cu Cu Cu Cu Cu Cu Cu Cu Cu Cu Cu Cu Cu Cu Cu Cu Cu Cu Cu Cu Cu Cu Cu Cu Cu Cu Cu Cu Cu Cu Cu Cu Cu Cu Cu Cu Cu Cu Cu Cu Cu Cu Cu Cu Cu Cu Cu Cu Cu Cu Cu Cu Cu Cu Cu Cu Si", "lowest_form_A": [[1.26, 10.59, 0.04], [1.26, 7.37, 0.92], [0.0, 1.46, 1.1], [1.26, 3.48, 1.74], [0.0, 9.27, 1.76], [0.0, 3.76, 21.65], [1.26, 8.99, 21.68], [0.0, 6.97, 22.31], [1.26, 1.86, 22.49], [1.26, 5.08, 23.37], [3.79, 10.59, 0.04], [3.79, 7.37, 0.92], [2.53, 1.46, 1.1], [3.79, 3.48, 1.74], [2.53, 9.27, 1.76], [2.53, 3.76, 21.65], [3.79, 8.99, 21.68], [2.53, 6.97, 22.31], [3.79, 1.86, 22.49], [3.79, 5.08, 23.37], [6.32, 10.59, 0.04], [6.32, 7.37, 0.92], [5.06, 1.46, 1.1], [6.32, 3.48, 1.74], [5.06, 9.27, 1.76], [5.06, 3.76, 21.65], [6.32, 8.99, 21.68], [5.06, 6.97, 22.31], [6.32, 1.86, 22.49], [6.32, 5.08, 23.37], [8.85, 10.59, 0.04], [8.85, 7.37, 0.92], [7.58, 1.46, 1.1], [8.85, 3.48, 1.74], [7.58, 9.27, 1.76], [7.58, 3.76, 21.65], [8.85, 8.99, 21.68], [7.58, 6.97, 22.31], [8.85, 1.86, 22.49], [8.85, 5.08, 23.37], [-0.0, 5.63, 2.3], [1.26, 0.12, 2.7], [1.26, 7.7, 3.33], [-0.0, 2.15, 3.47], [1.26, 4.24, 4.09], [-0.0, 9.68, 4.27], [-0.0, 6.25, 4.9], [1.26, 0.67, 5.11], [-0.0, 2.74, 5.82], [1.26, 8.25, 5.84], [1.26, 4.8, 6.52], [0.0, 10.24, 6.77], [-0.01, 6.81, 7.39], [1.26, 1.23, 7.5], [-0.02, 3.34, 8.18], [1.27, 8.79, 8.35], [1.24, 5.36, 8.93], [0.02, 10.82, 9.36], [-0.0, 7.22, 9.89], [1.18, 1.96, 9.8], [0.01, 4.03, 10.61], [1.26, 9.1, 10.78], [1.24, 6.02, 11.68], [1.2, 0.33, 11.72], [1.25, 3.81, 12.74], [0.01, 9.52, 12.82], [1.26, 7.53, 13.51], [0.02, 1.78, 13.45], [-0.02, 5.42, 14.1], [1.26, 10.91, 14.4], [1.25, 3.36, 15.14], [0.0, 8.87, 15.22], [1.26, 6.8, 15.89], [0.01, 1.33, 15.98], [-0.01, 4.78, 16.67], [1.26, 10.35, 16.85], [0.0, 8.28, 17.59], [1.26, 2.76, 17.6], [1.26, 6.22, 18.31], [0.0, 0.75, 18.5], [-0.01, 4.19, 19.15], [1.26, 9.77, 19.31], [-0.0, 7.67, 19.95], [1.26, 2.19, 20.09], [1.26, 5.64, 20.71], [0.0, 0.12, 21.11], [2.53, 5.63, 2.3], [3.79, 0.12, 2.7], [3.79, 7.7, 3.33], [2.53, 2.15, 3.46], [3.79, 4.24, 4.09], [2.53, 9.69, 4.28], [2.53, 6.25, 4.89], [3.79, 0.67, 5.11], [2.53, 2.74, 5.81], [3.79, 8.25, 5.83], [3.8, 4.8, 6.52], [2.53, 10.25, 6.78], [2.53, 6.81, 7.38], [3.79, 1.23, 7.5], [2.53, 3.34, 8.17], [3.79, 8.79, 8.35], [3.81, 5.36, 8.93], [2.53, 10.85, 9.39], [2.53, 7.2, 9.9], [3.87, 1.96, 9.8], [2.53, 4.2, 10.56], [3.79, 9.1, 10.78], [3.81, 6.02, 11.68], [3.86, 0.33, 11.72], [3.81, 3.81, 12.74], [2.53, 9.52, 12.82], [3.79, 7.53, 13.51], [2.53, 1.77, 13.76], [2.53, 5.44, 14.15], [3.79, 10.91, 14.4], [3.81, 3.36, 15.14], [2.53, 8.89, 15.21], [3.8, 6.8, 15.89], [2.53, 1.29, 16.1], [2.53, 4.78, 16.7], [3.79, 10.35, 16.85], [2.53, 8.29, 17.58], [3.8, 2.76, 17.6], [3.8, 6.22, 18.31], [2.53, 0.74, 18.54], [2.53, 4.19, 19.16], [3.79, 9.77, 19.31], [2.53, 7.68, 19.95], [3.8, 2.19, 20.09], [3.79, 5.64, 20.71], [2.53, 0.12, 21.12], [5.06, 5.63, 2.3], [6.32, 0.13, 2.71], [6.32, 7.69, 3.33], [5.06, 2.15, 3.47], [6.32, 4.23, 4.11], [5.06, 9.68, 4.27], [5.06, 6.25, 4.9], [6.32, 0.68, 5.14], [5.06, 2.74, 5.82], [6.32, 8.25, 5.83], [6.33, 4.8, 6.54], [5.05, 10.24, 6.77], [5.07, 6.82, 7.39], [6.32, 1.23, 7.59], [5.08, 3.34, 8.18], [6.32, 8.8, 8.35], [6.32, 5.34, 8.98], [5.04, 10.82, 9.36], [5.06, 7.22, 9.89], [6.34, 1.99, 9.97], [5.04, 4.03, 10.62], [6.32, 9.08, 10.79], [6.32, 5.96, 11.65], [6.34, 0.38, 11.74], [6.33, 3.72, 12.66], [5.04, 9.52, 12.82], [6.32, 7.52, 13.47], [5.04, 1.78, 13.45], [5.07, 5.42, 14.1], [6.31, 10.86, 14.44], [6.32, 3.32, 15.06], [5.05, 8.87, 15.22], [6.32, 6.8, 15.87], [5.05, 1.33, 15.98], [5.07, 4.78, 16.68], [6.32, 10.32, 16.88], [5.05, 8.28, 17.59], [6.32, 2.75, 17.56], [6.33, 6.21, 18.29], [5.05, 0.75, 18.5], [5.06, 4.19, 19.15], [6.32, 9.76, 19.32], [5.06, 7.67, 19.95], [6.32, 2.19, 20.08], [6.32, 5.64, 20.71], [5.06, 0.12, 21.11], [7.58, 5.63, 2.3], [8.85, 0.13, 2.71], [8.85, 7.69, 3.33], [7.58, 2.15, 3.48], [8.85, 4.24, 4.11], [7.58, 9.68, 4.26], [7.58, 6.25, 4.9], [8.85, 0.68, 5.14], [7.58, 2.73, 5.86], [8.85, 8.25, 5.83], [8.84, 4.8, 6.54], [7.58, 10.24, 6.76], [7.58, 6.81, 7.4], [8.85, 1.23, 7.59], [7.58, 3.33, 8.22], [8.85, 8.8, 8.35], [8.85, 5.34, 8.98], [7.58, 10.83, 9.35], [7.58, 7.22, 9.9], [8.83, 1.99, 9.97], [7.58, 4.03, 10.62], [8.84, 9.08, 10.79], [8.85, 5.96, 11.65], [8.83, 0.38, 11.75], [8.85, 3.72, 12.66], [7.58, 9.53, 12.82], [8.85, 7.52, 13.47], [7.59, 1.77, 13.44], [7.58, 5.41, 14.07], [8.86, 10.86, 14.44], [8.85, 3.32, 15.06], [7.58, 8.86, 15.21], [8.85, 6.8, 15.86], [7.58, 1.33, 15.98], [7.58, 4.76, 16.64], [8.85, 10.32, 16.88], [7.58, 8.27, 17.59], [8.85, 2.75, 17.56], [8.84, 6.21, 18.29], [7.58, 0.75, 18.49], [7.58, 4.18, 19.13], [8.85, 9.76, 19.32], [7.58, 7.67, 19.95], [8.85, 2.19, 20.08], [8.85, 5.64, 20.71], [7.58, 0.12, 21.11], [2.53, 2.2, 11.6]], "top_of_the_easiest_route_A": [[1.26, 10.59, 0.04], [1.26, 7.37, 0.92], [0.0, 1.46, 1.1], [1.26, 3.48, 1.74], [0.0, 9.27, 1.76], [0.0, 3.76, 21.65], [1.26, 8.99, 21.68], [0.0, 6.97, 22.31], [1.26, 1.86, 22.49], [1.26, 5.08, 23.37], [3.79, 10.59, 0.04], [3.79, 7.37, 0.92], [2.53, 1.46, 1.1], [3.79, 3.48, 1.74], [2.53, 9.27, 1.76], [2.53, 3.76, 21.65], [3.79, 8.99, 21.68], [2.53, 6.97, 22.31], [3.79, 1.86, 22.49], [3.79, 5.08, 23.37], [6.32, 10.59, 0.04], [6.32, 7.37, 0.92], [5.06, 1.46, 1.1], [6.32, 3.48, 1.74], [5.06, 9.27, 1.76], [5.06, 3.76, 21.65], [6.32, 8.99, 21.68], [5.06, 6.97, 22.31], [6.32, 1.86, 22.49], [6.32, 5.08, 23.37], [8.85, 10.59, 0.04], [8.85, 7.37, 0.92], [7.58, 1.46, 1.1], [8.85, 3.48, 1.74], [7.58, 9.27, 1.76], [7.58, 3.76, 21.65], [8.85, 8.99, 21.68], [7.58, 6.97, 22.31], [8.85, 1.86, 22.49], [8.85, 5.08, 23.37], [-0.0, 5.62, 2.31], [1.26, 0.12, 2.71], [1.26, 7.69, 3.33], [-0.0, 2.14, 3.48], [1.26, 4.23, 4.1], [-0.0, 9.67, 4.26], [-0.01, 6.23, 4.9], [1.27, 0.67, 5.14], [-0.0, 2.72, 5.86], [1.26, 8.24, 5.82], [1.25, 4.78, 6.53], [-0.0, 10.21, 6.74], [-0.0, 6.79, 7.39], [1.28, 1.22, 7.6], [-0.0, 3.3, 8.24], [1.27, 8.79, 8.33], [1.27, 5.32, 8.96], [0.01, 10.76, 9.32], [0.01, 7.18, 9.87], [1.28, 1.99, 9.97], [0.01, 4.04, 10.62], [1.25, 9.1, 10.78], [1.27, 5.99, 11.66], [1.27, 0.39, 11.77], [1.29, 3.74, 12.68], [0.01, 9.51, 12.83], [1.26, 7.53, 13.5], [0.0, 1.78, 13.45], [-0.01, 5.41, 14.07], [1.27, 10.9, 14.41], [1.26, 3.34, 15.09], [-0.0, 8.89, 15.22], [1.24, 6.84, 15.92], [0.0, 1.33, 15.98], [-0.0, 4.78, 16.65], [1.27, 10.35, 16.86], [-0.01, 8.3, 17.6], [1.26, 2.76, 17.58], [1.26, 6.22, 18.31], [0.0, 0.76, 18.5], [-0.0, 4.19, 19.14], [1.26, 9.77, 19.31], [-0.0, 7.68, 19.95], [1.26, 2.19, 20.08], [1.26, 5.64, 20.71], [0.0, 0.12, 21.11], [2.53, 5.62, 2.3], [3.79, 0.11, 2.68], [3.79, 7.69, 3.33], [2.52, 2.14, 3.46], [3.79, 4.23, 4.09], [2.53, 9.68, 4.27], [2.52, 6.24, 4.89], [3.79, 0.65, 5.05], [2.52, 2.74, 5.8], [3.79, 8.25, 5.83], [3.79, 4.79, 6.52], [2.52, 10.25, 6.77], [2.52, 6.8, 7.37], [3.79, 1.21, 7.37], [2.52, 3.34, 8.16], [3.79, 8.82, 8.34], [3.79, 5.36, 8.94], [2.53, 10.86, 9.42], [2.5, 7.24, 9.84], [3.78, 1.83, 9.59], [2.54, 4.06, 10.61], [3.79, 9.08, 10.79], [3.78, 6.15, 11.56], [3.8, 0.16, 11.59], [3.8, 4.17, 12.88], [2.53, 9.52, 12.81], [3.79, 7.51, 13.51], [2.53, 1.8, 13.54], [2.46, 5.5, 14.26], [3.8, 10.9, 14.4], [3.8, 3.35, 15.15], [2.53, 8.88, 15.21], [3.79, 6.84, 15.94], [2.53, 1.32, 16.01], [2.52, 4.79, 16.7], [3.79, 10.35, 16.85], [2.53, 8.3, 17.6], [3.79, 2.75, 17.6], [3.79, 6.23, 18.32], [2.53, 0.75, 18.51], [2.53, 4.19, 19.16], [3.79, 9.78, 19.31], [2.53, 7.68, 19.95], [3.79, 2.19, 20.09], [3.79, 5.64, 20.72], [2.53, 0.12, 21.12], [5.06, 5.62, 2.3], [6.32, 0.12, 2.71], [6.32, 7.69, 3.33], [5.06, 2.14, 3.46], [6.32, 4.23, 4.1], [5.05, 9.68, 4.27], [5.06, 6.24, 4.89], [6.31, 0.67, 5.14], [5.06, 2.74, 5.8], [6.32, 8.24, 5.82], [6.33, 4.78, 6.53], [5.06, 10.25, 6.77], [5.06, 6.8, 7.37], [6.3, 1.22, 7.6], [5.06, 3.34, 8.16], [6.32, 8.79, 8.33], [6.31, 5.32, 8.96], [5.05, 10.86, 9.42], [5.07, 7.24, 9.84], [6.29, 1.99, 9.97], [5.04, 4.07, 10.61], [6.33, 9.1, 10.78], [6.3, 5.99, 11.66], [6.33, 0.39, 11.77], [6.3, 3.74, 12.69], [5.06, 9.52, 12.81], [6.33, 7.53, 13.5], [5.06, 1.8, 13.54], [5.13, 5.5, 14.26], [6.32, 10.9, 14.41], [6.33, 3.34, 15.09], [5.06, 8.88, 15.21], [6.35, 6.84, 15.92], [5.06, 1.32, 16.01], [5.07, 4.79, 16.71], [6.32, 10.34, 16.86], [5.06, 8.3, 17.6], [6.32, 2.75, 17.58], [6.33, 6.22, 18.31], [5.06, 0.75, 18.51], [5.06, 4.19, 19.16], [6.32, 9.77, 19.32], [5.06, 7.68, 19.95], [6.32, 2.19, 20.08], [6.32, 5.64, 20.71], [5.06, 0.12, 21.11], [7.58, 5.62, 2.3], [8.85, 0.13, 2.71], [8.85, 7.68, 3.32], [7.58, 2.14, 3.48], [8.85, 4.22, 4.11], [7.58, 9.67, 4.26], [7.59, 6.23, 4.9], [8.85, 0.67, 5.14], [7.58, 2.72, 5.86], [8.85, 8.23, 5.83], [8.85, 4.77, 6.55], [7.58, 10.21, 6.74], [7.58, 6.79, 7.39], [8.85, 1.22, 7.61], [7.58, 3.3, 8.24], [8.85, 8.76, 8.35], [8.85, 5.32, 8.96], [7.57, 10.76, 9.32], [7.56, 7.18, 9.87], [8.84, 2.0, 10.0], [7.57, 4.04, 10.62], [8.84, 8.93, 10.84], [8.84, 5.97, 11.65], [8.86, 0.38, 11.76], [8.85, 3.71, 12.65], [7.57, 9.52, 12.83], [8.85, 7.52, 13.47], [7.59, 1.78, 13.45], [7.6, 5.41, 14.07], [8.85, 10.89, 14.42], [8.85, 3.33, 15.06], [7.59, 8.89, 15.22], [8.85, 6.8, 15.86], [7.59, 1.33, 15.98], [7.59, 4.78, 16.65], [8.85, 10.35, 16.87], [7.6, 8.3, 17.6], [8.85, 2.76, 17.56], [8.85, 6.22, 18.29], [7.59, 0.76, 18.5], [7.59, 4.19, 19.14], [8.85, 9.78, 19.32], [7.59, 7.68, 19.95], [8.85, 2.19, 20.08], [8.85, 5.64, 20.7], [7.58, 0.12, 21.11], [3.79, 2.36, 11.68]]}, "run_times": ["search for forms and paths on the learned potential PET-MAD, 19 runs (107 to 225 atoms): 2 to 3,763 s each on 8 vCPUs (AMD EPYC, AMD EPYC 9755).", "search for forms and paths on the learned potential PET-MAD, 2 runs (223 to 225 atoms): 4,335 to 7,605 s each on 16 vCPUs (AMD EPYC 9755).", "force constants on the learned potential PET-MAD, from which DFT's optimiser starts, 20 runs (223 to 225 atoms): 99 to 432 s each on 8 vCPUs (AMD EPYC 9755).", "r²SCAN relaxations of forms, paths and saddles in the DFT code, 23 runs (223 to 225 atoms): 19 to 108 s each on one H100.", "r²SCAN single point, with a search for lower electronic states, in the DFT code, 17 runs (223 to 225 atoms): 63 to 75 s each on one H100.", "PBEsol stresses of the perfect crystal, for its lattice, in the DFT code (1 atoms): 4 s on 16 vCPUs (AMD EPYC).", "PBEsol single point, with a search for lower electronic states, in the DFT code, 9 runs (223 to 225 atoms): 35 to 49 s each on one H100.", "RPBE stresses of the perfect crystal, for its lattice, in the DFT code (1 atoms): 5 s on 16 vCPUs (AMD EPYC).", "RPBE single point, with a search for lower electronic states, in the DFT code, 9 runs (223 to 225 atoms): 34 to 43 s each on one H100.", "r²SCAN single point, with a search for lower electronic states, in the DFT code, 6 runs (107 to 224 atoms): 30 to 56 s each on one H200.", "PBEsol single point, with a search for lower electronic states, in the DFT code (224 atoms): 35 s on one H200.", "RPBE single point, with a search for lower electronic states, in the DFT code (224 atoms): 37 s on one H200.", "r²SCAN relaxations of forms, paths and saddles in the DFT code, 5 runs (107 to 108 atoms): 242 to 568 s each on 8 vCPUs (AMD EPYC, Intel Xeon).", "PBEsol single point, with a search for lower electronic states, in the DFT code, 5 runs (107 to 108 atoms): 311 to 605 s each on 8 vCPUs (AMD EPYC, Intel Xeon).", "RPBE single point, with a search for lower electronic states, in the DFT code, 5 runs (107 to 108 atoms): 339 to 707 s each on 8 vCPUs (AMD EPYC, Intel Xeon).", "r²SCAN single point, with a search for lower electronic states, in the DFT code (108 atoms): 371 s on 16 vCPUs (AMD EPYC)."]}